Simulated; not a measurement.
{"material": "amorphous SiO₂/largely crystalline HfO₂ with an oxide layer of 50% Tb and 50% Tm", "family": "dipole layers between amorphous silica and largely crystalline hafnia", "design": {"dopant": "Tb", "codopant": "Tm", "share": 50}, "added_cations_1e14_per_cm2": {"Tb": 3.63, "Tm": 3.63}, "method": "Learned potentials made this structure. NEP89 quenched the two films, and PET-MAD relaxed them, and then, with every mass set to 25 u, melted the middle of the stack at 5000 K, held it at 3200 K for 4.5 ps, cooled it to 1400 K in 9 ps and then to 100 K, and relaxed it. r²SCAN in our DFT code at 500 eV (PAW, Γ point, dipole correction) then relaxed it for up to 12 steps, towards 0.12 eV/Å. Atoms tagged 0 stayed where the potentials put them, and those tagged 2 moved as one body. The undoped stacks' and crystalline oxides' values were calculated beforehand in our DFT code, with the same PAW files. A threshold shift is the vacuum step of a blank, which is the same stack with a layer of HfO₂, less this stack's. The learned potential is poor for open 4f shells, so it melted Y in place of Tb, and only the DFT relaxation tells the two apart. There Tb is trivalent, with its 4f electrons held in the core, so their levels are left out of the gap. The learned potential is poor for open 4f shells, so it melted Lu in place of Tm, and only the DFT relaxation tells the two apart. There Tm is trivalent, with its 4f electrons held in the core, so their levels are left out of the gap.", "check_against_measurements": "This method missed its check: for six elements, differences between mean shifts were 0.32 V off, where 0.25 was allowed and predicting no change gives 0.44. That supports a large change's direction, and not its size. The other quantities are unchecked. No measured shift was compared for Tb. No measured shift was compared for Tm.", "limits": "There is no silicon channel, gate metal or fixed charge, and the layer was put at the interface by hand. The potentials have no explicit long-range electrostatics. PET-MAD's energies favour large dipoles more than r²SCAN's do, so it probably exaggerates differences between layers. The slab's free faces can set its gap. The melt's height is fixed by an assumed volume for each oxide, which the added thickness mostly repeats.", "note": "This is one small glass. Its step scatters from glass to glass by 0.6 to 1.2 V, depending on the layer, so only the mean of many is a prediction. A state's shares are as our DFT code divides it among the atoms, and another division would give other shares.", "caution": "Some of these results are doubtful; see the notes after them.", "zero_of_the_shifts": "The blank only adds HfO₂ to HfO₂, which should shift nothing, yet its vacuum step lies 0.26 ± 0.05 V from that of the stack with no layer, for an unknown cause. So the zero of these shifts is unsure by about that much, and those from the blank were mostly more negative than the measured ones.", "threshold_shift_of_all_cells_V": {"mean": -0.295, "standard_error": 0.077, "cells": 128, "mean_from_the_stack_with_no_layer": -0.03}, "r2SCAN": {"vacuum_step_hafnia_less_silica_eV": -1.232, "slab_gap_eV": 4.29, "highest_filled_state_shares": {"O": 0.94, "Si": 0.0, "Hf": 0.02, "Tb": 0.02, "Tm": 0.01}, "lowest_empty_state_shares": {"O": 0.42, "Si": 0.0, "Hf": 0.56, "Tb": 0.01, "Tm": 0.01}, "threshold_shift_V": 0.178, "largest_force_left_eV_per_angstrom": 0.099, "dopants": {"Tb": {"effective_coordination_number": 5.38, "oxygen_bond_angstrom": 2.293, "share_of_its_oxygens_on_Si": 0.32, "share_of_its_oxygens_on_Hf": 0.68}, "Tm": {"effective_coordination_number": 5.28, "oxygen_bond_angstrom": 2.205, "share_of_its_oxygens_on_Si": 0.25, "share_of_its_oxygens_on_Hf": 0.75}}, "Si_O_Si_bridges": 44, "oxygens_on_one_Si": 8, "O_O_bonds": 0}, "structure_from_the_learned_potentials": {"cell_angstrom": [10.5, 10.5, 29.0], "elements": "O Si O O O Si Si Si Si O O Si O O Si O O Si O O O Si O O O O O Si Si Si O O O O O Si O Si O Si O O O Si Si O O O Si Si O O Si O Si O O O O O O Si O O Si O O O O O O Si Hf O O Hf O Hf O Hf O O Hf O Hf O O O O O Hf Hf Hf O O Hf O O O Hf O Hf O Hf O O O O Hf Hf Hf Hf O Hf O O O Hf O O O O O Hf O Hf O O O O Hf O O O O Hf O O O O O Hf O O O Tb Tm O O O O Tb O Tm O Tm O Tm Tb O O Tb O O", "tags": "00010110100001111010110111100011010001011100000110011110100001100101011122221121112222111111222122112222111122111222211221212211111221112122221111111111111111111111", "positions_angstrom": [[9.705, 2.914, 5.256], [5.353, 4.503, 6.666], [2.316, 9.972, 5.78], [8.331, 7.397, 12.896], [0.91, 6.389, 7.596], [9.38, 7.925, 11.76], [7.318, 8.423, 13.67], [0.956, 6.766, 5.997], [1.684, 8.391, 11.2], [6.154, 0.969, 7.862], [7.594, 1.298, 5.694], [10.492, 2.656, 8.406], [0.578, 3.699, 7.31], [7.203, 8.722, 10.029], [4.745, 2.582, 10.91], [1.823, 7.425, 9.937], [1.16, 9.056, 14.526], [9.18, 1.547, 6.032], [5.195, 10.102, 10.121], [6.654, 5.392, 6.287], [0.893, 4.011, 11.914], [2.658, 8.695, 14.043], [1.204, 1.643, 8.784], [5.123, 1.58, 12.073], [6.393, 4.676, 15.05], [5.94, 3.708, 10.639], [8.812, 4.077, 12.204], [7.882, 5.614, 7.292], [3.874, 9.891, 6.317], [2.011, 6.292, 8.782], [0.438, 7.66, 12.058], [6.498, 6.203, 10.007], [5.508, 2.968, 6.149], [2.842, 5.507, 12.498], [10.183, 0.298, 5.682], [0.75, 9.684, 6.246], [4.953, 0.424, 5.614], [7.652, 7.268, 9.557], [9.308, 1.839, 7.631], [2.354, 4.525, 11.301], [9.724, 0.209, 9.661], [3.377, 3.312, 11.325], [0.666, 5.363, 5.174], [6.073, 1.426, 6.296], [3.725, 6.947, 6.479], [9.153, 5.271, 6.448], [5.13, 4.514, 8.287], [2.137, 4.964, 9.722], [9.953, 3.321, 11.408], [10.303, 4.247, 5.989], [4.221, 5.457, 6.022], [9.966, 3.355, 9.773], [0.775, 0.097, 9.206], [7.512, 0.673, 10.936], [6.303, 4.686, 9.414], [3.804, 10.355, 7.881], [9.854, 1.712, 11.826], [2.442, 7.147, 5.543], [4.506, 8.368, 6.242], [0.769, 9.697, 7.879], [0.193, 8.203, 5.78], [6.549, 9.867, 10.955], [8.202, 9.126, 14.874], [7.91, 7.113, 7.943], [4.909, 0.551, 8.831], [2.773, 8.52, 12.373], [7.689, 4.542, 8.514], [4.385, 1.92, 9.475], [3.37, 6.848, 8.075], [1.488, 9.873, 10.492], [9.06, 7.135, 10.377], [9.109, 0.462, 11.118], [0.851, 6.7, 23.388], [0.843, 2.698, 21.82], [0.851, 5.223, 22.004], [4.349, 1.446, 23.4], [7.772, 1.082, 18.066], [9.522, 5.509, 17.588], [2.601, 5.55, 23.82], [3.614, 2.707, 16.437], [9.616, 6.711, 19.153], [8.061, 4.112, 18.116], [6.099, 4.11, 22.294], [6.101, 0.298, 23.826], [0.848, 1.443, 23.4], [7.847, 10.477, 22.006], [8.614, 2.498, 16.016], [6.077, 1.517, 19.894], [2.558, 9.06, 20.183], [7.352, 1.324, 14.069], [6.371, 8.083, 16.616], [5.904, 0.099, 18.434], [7.85, 6.699, 23.39], [4.346, 7.947, 21.812], [0.849, 10.478, 21.998], [0.625, 2.843, 19.666], [2.598, 2.74, 23.774], [7.844, 2.7, 21.814], [6.378, 6.735, 18.887], [0.153, 2.437, 16.37], [6.102, 7.989, 23.768], [7.849, 1.448, 23.398], [4.35, 10.474, 22.011], [2.599, 4.108, 22.298], [4.924, 8.861, 17.881], [7.964, 6.538, 16.712], [4.295, 1.439, 18.074], [6.182, 10.226, 16.283], [6.099, 9.361, 22.296], [9.598, 9.364, 22.284], [7.912, 0.641, 15.814], [4.5, 2.867, 19.621], [4.914, 6.577, 16.512], [4.35, 6.694, 23.395], [2.593, 7.992, 23.765], [9.592, 2.744, 23.776], [7.845, 7.949, 21.805], [0.972, 7.993, 19.606], [7.868, 9.01, 17.969], [9.6, 5.554, 23.818], [4.349, 5.223, 22.005], [0.42, 3.936, 17.798], [9.6, 7.995, 23.755], [7.844, 7.848, 19.644], [4.346, 2.696, 21.815], [2.598, 9.36, 22.29], [6.115, 4.001, 20.142], [4.908, 2.25, 15.189], [9.569, 3.978, 20.216], [6.206, 9.205, 20.124], [9.638, 0.059, 18.544], [9.601, 0.3, 23.816], [6.1, 5.548, 23.819], [9.592, 9.173, 20.136], [2.865, 7.168, 14.726], [7.832, 2.718, 19.666], [2.595, 0.298, 23.819], [2.559, 3.466, 20.082], [7.849, 5.227, 22.003], [0.852, 7.949, 21.802], [6.096, 2.74, 23.769], [9.598, 4.112, 22.299], [9.47, 1.475, 19.992], [3.001, 4.617, 15.472], [9.246, 9.546, 11.914], [1.252, 5.305, 14.128], [6.305, 5.014, 17.286], [0.482, 6.462, 16.28], [1.936, 1.992, 15.746], [0.673, 1.422, 18.227], [9.825, 0.244, 16.379], [4.725, 5.82, 14.318], [0.46, 8.981, 17.951], [2.728, 6.286, 16.809], [2.393, 6.75, 18.86], [5.226, 0.662, 13.909], [6.156, 7.661, 14.498], [10.265, 8.622, 15.907], [4.35, 7.717, 19.604], [6.473, 9.358, 12.549], [10.345, 3.929, 14.925], [8.029, 3.482, 14.162], [3.815, 9.704, 14.426], [4.403, 4.053, 17.893]]}, "structure_after_r2SCAN": {"cell_angstrom": [10.5, 10.5, 29.0], "elements": "O Si O O O Si Si Si Si O O Si O O Si O O Si O O O Si O O O O O Si Si Si O O O O O Si O Si O Si O O O Si Si O O O Si Si O O Si O Si O O O O O O Si O O Si O O O O O O Si Hf O O Hf O Hf O Hf O O Hf O Hf O O O O O Hf Hf Hf O O Hf O O O Hf O Hf O Hf O O O O Hf Hf Hf Hf O Hf O O O Hf O O O O O Hf O Hf O O O O Hf O O O O Hf O O O O O Hf O O O Tb Tm O O O O Tb O Tm O Tm O Tm Tb O O Tb O O", "tags": "00010110100001111010110111100011010001011100000110011110100001100101011122221121112222111111222122112222111122111222211221212211111221112122221111111111111111111111", "positions_angstrom": [[9.705, 2.914, 5.256], [5.353, 4.503, 6.666], [2.316, 9.972, 5.78], [8.286, 7.511, 12.884], [0.91, 6.389, 7.596], [9.343, 8.012, 11.735], [7.224, 8.572, 13.561], [0.956, 6.766, 5.997], [1.662, 8.408, 11.162], [6.154, 0.969, 7.862], [7.594, 1.298, 5.694], [10.492, 2.656, 8.406], [0.578, 3.699, 7.31], [7.2, 8.766, 9.975], [4.662, 2.602, 10.82], [1.785, 7.409, 9.936], [0.98, 9.422, 14.211], [9.18, 1.547, 6.032], [5.152, 10.073, 10.074], [6.654, 5.392, 6.287], [0.813, 4.115, 11.841], [2.47, 8.902, 13.941], [1.204, 1.643, 8.784], [5.046, 1.502, 11.867], [6.018, 4.974, 14.919], [5.878, 3.725, 10.623], [8.686, 4.227, 11.985], [7.882, 5.614, 7.292], [3.874, 9.891, 6.317], [2.011, 6.292, 8.782], [0.4, 7.67, 12.056], [6.5, 6.218, 10.009], [5.508, 2.968, 6.149], [2.774, 5.66, 12.303], [10.183, 0.298, 5.682], [0.75, 9.684, 6.246], [4.953, 0.424, 5.614], [7.641, 7.299, 9.544], [9.308, 1.839, 7.631], [2.301, 4.551, 11.232], [9.716, 0.261, 9.634], [3.31, 3.328, 11.305], [0.666, 5.363, 5.174], [6.073, 1.426, 6.296], [3.725, 6.947, 6.479], [9.153, 5.271, 6.448], [5.13, 4.514, 8.287], [2.119, 4.932, 9.644], [9.874, 3.416, 11.345], [10.303, 4.247, 5.989], [4.221, 5.457, 6.022], [9.948, 3.397, 9.72], [0.76, 0.112, 9.189], [7.495, 0.74, 10.816], [6.303, 4.696, 9.411], [3.804, 10.355, 7.881], [9.789, 1.815, 11.792], [2.442, 7.147, 5.543], [4.506, 8.368, 6.242], [0.769, 9.697, 7.879], [0.193, 8.203, 5.78], [6.535, 9.941, 10.865], [8.048, 9.438, 14.662], [7.91, 7.113, 7.943], [4.909, 0.551, 8.831], [2.758, 8.589, 12.311], [7.689, 4.542, 8.514], [4.334, 1.947, 9.378], [3.37, 6.848, 8.075], [1.455, 9.876, 10.466], [9.047, 7.188, 10.373], [9.081, 0.551, 11.072], [0.516, 7.306, 22.961], [0.508, 3.304, 21.393], [0.516, 5.829, 21.577], [4.014, 2.052, 22.973], [7.497, 1.521, 17.73], [9.2, 5.969, 17.3], [2.266, 6.156, 23.393], [3.279, 3.048, 15.978], [9.294, 7.254, 18.818], [7.769, 4.496, 17.71], [5.764, 4.715, 21.867], [5.766, 0.904, 23.4], [0.513, 2.049, 22.973], [7.512, 11.083, 21.579], [8.37, 2.866, 15.72], [5.754, 2.059, 19.508], [2.223, 9.619, 19.767], [7.134, 1.661, 13.804], [6.012, 8.471, 16.381], [5.607, 0.597, 18.063], [7.515, 7.305, 22.964], [4.011, 8.553, 21.386], [0.514, 11.084, 21.572], [0.327, 3.421, 19.267], [2.263, 3.346, 23.347], [7.51, 3.306, 21.387], [6.051, 7.312, 18.504], [-0.103, 2.901, 15.997], [5.767, 8.595, 23.341], [7.514, 2.054, 22.971], [4.015, 11.08, 21.584], [2.264, 4.714, 21.871], [4.572, 9.414, 17.525], [7.626, 6.934, 16.47], [4.014, 1.934, 17.676], [5.928, 10.638, 15.903], [5.764, 9.967, 21.869], [9.264, 9.97, 21.857], [7.718, 0.992, 15.525], [4.142, 3.38, 19.203], [4.525, 6.976, 16.315], [4.015, 7.3, 22.968], [2.258, 8.598, 23.338], [9.257, 3.35, 23.349], [7.51, 8.555, 21.378], [0.665, 8.477, 19.251], [7.566, 9.487, 17.58], [9.266, 6.16, 23.391], [4.014, 5.829, 21.578], [0.236, 4.461, 17.399], [9.265, 8.601, 23.328], [7.559, 8.397, 19.258], [4.011, 3.302, 21.388], [2.263, 9.966, 21.863], [5.74, 4.571, 19.601], [4.541, 2.557, 14.715], [9.263, 4.572, 19.771], [5.898, 9.774, 19.725], [9.42, 0.591, 18.188], [9.266, 0.906, 23.389], [5.765, 6.154, 23.392], [9.262, 9.732, 19.75], [2.5, 7.378, 14.607], [7.522, 3.175, 19.258], [2.26, 0.904, 23.392], [2.24, 4.064, 19.699], [7.514, 5.833, 21.576], [0.517, 8.555, 21.375], [5.761, 3.346, 23.342], [9.263, 4.717, 21.872], [9.189, 2.038, 19.616], [2.666, 4.88, 15.089], [9.242, 9.629, 11.864], [0.964, 5.722, 13.789], [5.938, 5.45, 17.119], [0.137, 6.873, 16.031], [1.613, 2.301, 15.328], [0.434, 1.949, 17.892], [9.642, 0.682, 16.048], [4.407, 6.139, 14.08], [0.208, 9.497, 17.633], [2.394, 6.344, 16.664], [2.055, 7.194, 18.601], [5.046, 0.789, 13.8], [5.997, 7.876, 14.331], [10.086, 9.023, 15.63], [3.998, 8.227, 19.202], [6.421, 9.468, 12.43], [10.02, 4.377, 14.623], [7.693, 3.851, 13.932], [3.677, 9.8, 14.41], [3.886, 4.541, 17.469]]}, "notes_on_the_results": {"known_limit": "Where our DFT code holds a lanthanide's 4f shell in the core, it uses pslibrary's PAW files with an added f projector. That projector was set by agreement with VASP, so a repeat in VASP isn't wholly independent. "}, "run_times": ["melt and quench of 2 cells with the learned potential PET-MAD, 64 runs (164 atoms): 1,967 to 5,433 s each on 4 vCPUs (AMD EPYC, Intel Xeon).", "r²SCAN relaxation in our DFT code, 128 runs (164 atoms): 155 to 978 s each on 16 vCPUs (AMD EPYC, Intel Xeon).", "HSE06 single point in our DFT code, 4 runs (164 atoms): 608 to 1,750 s each on 16 vCPUs (AMD EPYC, Intel Xeon)."]}